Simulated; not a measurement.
{"formula": "Ca2GeI6", "space_group": "P-31m", "property": "orbital make-up of the electronic states", "method": {"name": "r²SCAN+rVV10, with Löwdin's projections of the states", "program": "our DFT code", "known_error": "In our tests on 61 crystals, our DFT code and VASP agreed within 0.05 eV on a centre and 1 point on a share nine times in ten, but another choice of orbitals often changes a share by 10 to 60% of itself, and typically moves a centre by 0.1 eV, or by 0.3 for an early metal's d and 0.7 for a metal's p."}, "notes": ["Our DFT code projects the states on free atoms' orbitals, made orthogonal by Löwdin's method, and our own script averages over energy, so counts and shares are approximate.", "A shell's centre is the mean energy of the middle 80% of its filled states, over all its element's atoms, and its marks are the means around their 10% and 90% points. Its count includes its share of the bonds, so a formally empty shell has one too.", "Energies are from the valence-band top, and states are counted down to −17 eV. A shell may have gaps between its marks, so its centre is a mean and needn't be a level. Weight in a distant band can pull a mark far out, and the centre too.", "The shares of the highest filled and the lowest empty state are means over any states that are degenerate with them. Those within 0.3 eV can differ, since a flatter band nearby can outweigh that state.", "The rest of the states lies in shells that aren't named, such as most elements' outer s, or in no orbital, as between the atoms. Most metals' empty p shells aren't projected on, so their neighbours' counts and shares take in part of that weight.", "The empty d shell of Ca is projected on for the shares, and not for the counts.", "The d shell of Ca is wide enough to take in part of the neighbours' states, so its weight in the filled states can be too high.", "These states are calculated without spin–orbit coupling, which would split I 5p.", "The remaining notes are on the crystal's structure and ground state.", "The gap of a halide in r²SCAN+rVV10 is typically 25 to 35% too narrow, by our tests.", "With spin–orbit coupling a gap in r²SCAN+rVV10 is usually too narrow, so it needn't be nearer the real one than the gap without."], "structure": {"cell": {"a": 7.613, "c": 6.947}, "sites": [["Ca", "2c", "1/3", "2/3", 0], ["Ge", "1a", 0, 0, 0], ["I", "6k", 0.3231, 0, 0.2526]], "relaxed_in": "r²SCAN+rVV10", "starting_structure": "a calculated one from the Alexandria database"}, "values": {"filled_shells": {"Ge 4s": {"electrons_per_atom": 2.0, "centre_eV": -6.31, "lower_mark_eV": -9.0, "upper_mark_eV": -0.3}, "Ge 4p": {"electrons_per_atom": 1.9, "centre_eV": null, "lower_mark_eV": null, "upper_mark_eV": -1.8}, "I 5p": {"electrons_per_atom": 5.5, "centre_eV": -1.72, "lower_mark_eV": -3.0, "upper_mark_eV": -0.8}}, "shares_within_0.3_eV_of_the_valence_band_top_percent": {"I 5p": 74, "Ge 4s": 20, "Ca 3d": 5, "the rest": 1}, "shares_within_0.3_eV_of_the_conduction_band_bottom_percent": {"Ge 4p": 62, "I 5p": 22, "Ca 3d": 5, "the rest": 11}, "shares_of_the_highest_filled_state_percent": {"I 5p": 72, "Ge 4s": 21, "Ca 3d": 6, "the rest": 1}, "shares_of_the_lowest_empty_state_percent": {"Ge 4p": 62, "I 5p": 22, "Ca 3d": 4, "the rest": 12}}, "ground_state": {"method": "r²SCAN+rVV10", "program": "our DFT code", "energy_above_hull_meV_per_atom": 4, "magnetic_order": "none"}, "notes_on_the_results": {"notes": ["Part of Ge 4p lies far down, among the s bands, which pull its lower mark down to −10.7 eV, and can pull its centre too, which comes out at −3.47 eV, so neither is given as a value."]}, "run_times": {"this_property": ["Our DFT code, r²SCAN+rVV10 single point with density of states, 2 runs (9 atoms, 4×4×4 k-mesh, 648-point k-mesh for the density of states): 27 to 33 s each on 16 vCPUs (Intel Xeon).", "Of these, the runs added for the analysis of the shells (methods run: r²SCAN+rVV10) used 8.8 vCPU-minutes.", "Of these, the runs added for the analysis of the band edges (methods run: r²SCAN+rVV10) used 7.2 vCPU-minutes.", "A calculation may also rest on runs that weren't added for it."]}}